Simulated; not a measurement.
{"formula": "CuScSnS3", "space_group": "Pnma", "property": "Bader charges", "method": {"name": "r²SCAN, with Bader's analysis of the density", "program": "our DFT code", "known_error": "In our tests on over 100 crystals, our DFT code's and VASP's mean charges of an element differed by 0.01 e in the median, and by about 0.3 e at most, in perchlorates, where our DFT code's match a calculation with all the electrons."}, "notes": ["Sites are numbered by element in the order of the structure's list, and are given only where an element's atoms differ by 0.05 e or more.", "A Bader charge is not an oxidation state: in a salt it's usually smaller, and in an alloy it also counts how the atoms share the space.", "Our own script averages the atoms' charges, and gives any maximum of the density on a bond between two like atoms of a non-metal or metalloid to those atoms.", "The values leave out spin–orbit coupling.", "The remaining notes are on the crystal's structure and ground state.", "r²SCAN puts Cu's and Ag's filled d levels too high, so such a compound's gap is typically 0.6 to 1.1 eV too narrow, and can close."], "structure": {"cell": {"a": 9.533, "b": 3.777, "c": 13.954}, "sites": [["Cu", "4c", 0.1501, 0.25, 0.1312], ["Sc", "4c", 0.3425, 0.25, 0.4548], ["Sn", "4c", 0.4561, 0.25, 0.8427], ["S", "4c", 0.2196, 0.25, 0.2888], ["S", "4c", 0.3211, 0.25, 0.0128], ["S", "4c", 0.4881, 0.25, 0.6099]], "relaxed_in": "r²SCAN", "starting_structure": "a calculated one from the Open Quantum Materials Database"}, "values": {"mean_charges_e": {"Cu": 0.52, "Sc": 1.83, "Sn": 1.09, "S": -1.15}, "charges_of_unlike_sites_e": {"S1": -1.06, "S2": -1.17, "S3": -1.21}, "mean_basin_volumes_Å3": {"Cu": 13.3, "Sc": 10.1, "Sn": 25.0, "S": 25.8}}, "ground_state": {"method": "r²SCAN", "program": "our DFT code", "energy_above_hull_meV_per_atom": 14, "magnetic_order": "none"}, "run_times": {"this_property": ["Our DFT code, r²SCAN single point with Bader charges (24 atoms, 84 k-points): 19 s on 16 vCPUs (AMD EPYC)."]}}